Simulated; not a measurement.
{"formula": "Y3AsSe6", "space_group": "Cmc2_1", "property": "band gap under pressure", "method": {"name": "r²SCAN+rVV10, from cells of slightly less and more volume with the shape and atoms relaxed, at 0 K", "program": "dft", "known_error": "In our tests of r²SCAN on nine mostly stiff crystals without moments, the gap's dE/d ln V was on average 1.0 eV from the measured one and its dE/dP 7 meV per GPa, though a soft crystal's error per GPa can be many times that."}, "notes": ["The remaining notes are on the crystal's structure and ground state.", "The gap in r²SCAN+rVV10 is typically 20 to 30% too narrow, by our tests."], "caution": "Some of these results are doubtful; see the notes after them.", "structure": {"cell": {"a": 11, "b": 13.774, "c": 6.877}, "sites": [["Y", "4a", 0, 0.0953, 0], ["Y", "8b", 0.1812, 0.4008, 0.1063], ["As", "4a", 0, 0.3199, 0.6234], ["Se", "4a", 0, 0.266, 0.2613], ["Se", "4a", 0, 0.4881, 0.8652], ["Se", "8b", 0.1625, 0.2385, 0.8058], ["Se", "8b", 0.1654, 0.0334, 0.3002]], "relaxed_in": "r²SCAN+rVV10", "starting_structure": "a calculated one from the Alexandria database"}, "values": {"gap_slope_with_pressure_meV_per_GPa": null, "gap_slope_with_log_volume_eV": null, "least_direct_gap_slope_with_log_volume_eV": null, "hydrostatic_bulk_modulus_GPa": 53.1}, "ground_state": {"method": "r²SCAN+rVV10", "program": "dft", "energy_above_hull_meV_per_atom": 70, "band_gap_eV": 1.23, "magnetic_order": "none"}, "notes_on_the_results": {"notes": ["With 2% less and more volume (steps of 0.02 in ln V), and the shape and atoms relaxed, the pressure changes by +1.14 and −0.99 GPa, which is a bulk modulus of 53.1 GPa. Each 1% of volume changes a by 0.30%, b by 0.27% and c by 0.43%.", "The r²SCAN+rVV10 gap changes by −37 meV when squeezed and by +56 meV when stretched. Those make no single slope. The squeezed side alone gives a dE/d ln V of 1.83 eV and the stretched side 2.78, and neither counts as a result.", "The least direct gap changes by −37 meV when squeezed and by +56 meV when stretched. Those make no single slope. The squeezed side alone gives a dE/d ln V of 1.83 eV and the stretched side 2.78, and neither counts as a result."]}, "run_times": {"this_property": ["r²SCAN+rVV10 relaxation in a fixed cell, 8 runs (20 atoms, 90 k-points): from 35 s (5 steps) to 2.3 min (4 steps) on 16 vCPUs, summing to 10 min.", "r²SCAN+rVV10 single point with band energies, 3 runs (20 atoms, bands at 26 k-points): from 17 s (24 k-points) to 30 s (16 k-points) on 16 vCPUs (Intel Xeon), summing to 70 s.", "Together these used 3.1 vCPU-hours."]}}